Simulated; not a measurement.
{"material": "amorphous Al₀.₇Sc₀.₃O₁.₅ on monolayer MoTe₂", "family": "amorphous insulators on monolayer channels", "design": {"channel": "MoTe2", "host": "Al", "guest": "Sc", "share": 0.3, "nitrogen": 0}, "what": "one cell of amorphous Al₀.₇Sc₀.₃O₁.₅", "formula": "Al32Sc14O69", "method": "Quenched from the melt with the learned potential PET-MAD, which also gave the vibrations, and relaxed with its cell in r²SCAN (our DFT code). The gap with vibrations is from one snapshot, so its difference from the gap at rest is noisy. A gap is at Γ. It passes over one filled level for every 20 anions, and up to as many empty ones that are spread over fewer than ten atoms. Our DFT code is version 0.2.0, and VASP is version 6.6.1, in our patched build r10. PET-MAD gives forces in two ways, as the gradient of its energy and by a quicker direct prediction, which needn't agree with it. This cell was quenched with the gradient, and the glasses in the method's own check against measurements with the direct forces. The optical permittivity is from r²SCAN in VASP.", "check_against_measurements": {"summary": "This method failed its check, against 20 barriers for holes by photoemission on MoS₂ and WS₂ of one or more layers. A change of insulator was 1.31 eV off (root mean square), where 0.5 was allowed and predicting no change gives 1.28. The values were 1.0 eV off, and the worst, one each of TiO₂ and ZnO, 2.5 eV. Three changes of channel on silica were 0.95 eV off, against 0.57. Six conduction edges by internal photoemission were from 0.4 eV too low to 1.4 eV too high. These figures are from before hydrogen was tethered to the anions in the melt. The channel's gap, which the barrier for electrons subtracts, is unchecked, as are the density, the permittivity and the bonds.", "properties": {}}, "caveats": ["By our own rule, a cell is partly crystallised if its cations' strongest Bragg peak is over half a perfect crystal's. Glassy ones have 0.15 to 0.4 of it, and some lie between.", "The hybrid's gaps of these glasses can miss those of real films by about 2 eV either way. Silica's is 9.9 eV against a measured 8.9 (Afanas'ev and Stesmans, 2000)."], "quench_ps": 13.8, "partly_crystallised": false, "density_g_cm3": 3.082, "optical_permittivity_zz": 3.012, "gap_ev": {"r2scan": 4.594, "hse06": 5.685, "dielectric_dependent_pbe0": 7.224, "dielectric_dependent_pbe0_with_vibrations": 6.801}, "cations": {"Al": {"anions_around": 4.312, "median_bond_angstrom": 1.781}, "Sc": {"anions_around": 5.929, "median_bond_angstrom": 2.116}}, "largest_force_left_ev_angstrom": 0.036, "structure_from_learned_potential": {"lattice_angstrom": [[11.174, 0.0, 0.0], [0.0, 11.174, 0.0], [0.0, 0.0, 11.174]], "sites_fractional": [["O", 0.821, 0.0935, 0.6638], ["Sc", 0.1205, 0.4463, 0.2379], ["Sc", 0.2243, 0.3387, 0.4839], ["O", 0.6545, 0.3217, 0.6547], ["O", 0.6822, 0.1765, 0.4588], ["O", 0.937, 0.0431, 0.2342], ["O", 0.0154, 0.9168, 0.6047], ["Al", 0.5362, 0.5961, 0.5595], ["O", 0.0652, 0.3734, 0.3923], ["O", 0.597, 0.0841, 0.6894], ["O", 0.3408, 0.1005, 0.7053], ["O", 0.4566, 0.1237, 0.1209], ["O", 0.6792, 0.5733, 0.6471], ["O", 0.4561, 0.6789, 0.6677], ["O", 0.5896, 0.7009, 0.4526], ["Al", 0.4632, 0.9218, 0.9371], ["Sc", 0.1636, 0.8327, 0.0694], ["O", 0.7062, 0.1785, 0.053], ["O", 0.2134, 0.1615, 0.9972], ["Sc", 0.0875, 0.1292, 0.3064], ["Al", 0.5958, 0.6214, 0.318], ["Al", 0.317, 0.0653, 0.0733], ["Al", 0.2397, 0.1368, 0.8306], ["Sc", 0.8718, 0.8152, 0.5667], ["Al", 0.48, 0.112, 0.7949], ["O", 0.4044, 0.26, 0.5274], ["Al", 0.5084, 0.3573, 0.5891], ["Al", 0.766, 0.4395, 0.6323], ["Al", 0.2977, 0.9355, 0.3138], ["O", 0.0658, 0.5209, 0.8447], ["O", 0.7492, 0.6572, 0.0988], ["O", 0.8194, 0.6061, 0.8758], ["O", 0.1529, 0.4302, 0.0472], ["O", 0.6, 0.0117, 0.8905], ["O", 0.2831, 0.4011, 0.3274], ["Al", 0.196, 0.5499, 0.9301], ["O", 0.4314, 0.6608, 0.0525], ["O", 0.4127, 0.3676, 0.1246], ["O", 0.733, 0.8433, 0.7158], ["Sc", 0.3518, 0.0864, 0.5218], ["O", 0.048, 0.2678, 0.6039], ["Al", 0.2855, 0.6023, 0.6336], ["O", 0.8298, 0.0289, 0.8839], ["O", 0.1882, 0.4743, 0.6078], ["Al", 0.7222, 0.9941, 0.7599], ["O", 0.5888, 0.7644, 0.2402], ["O", 0.82, 0.4377, 0.0688], ["O", 0.4815, 0.2584, 0.8641], ["Al", 0.4474, 0.5067, 0.0625], ["Al", 0.3913, 0.8233, 0.656], ["Al", 0.1147, 0.2773, 0.0363], ["Al", 0.5214, 0.1158, 0.2652], ["O", 0.3637, 0.5959, 0.4881], ["O", 0.5381, 0.2734, 0.2923], ["O", 0.2056, 0.9327, 0.436], ["Al", 0.719, 0.0319, 0.9992], ["O", 0.3746, 0.0542, 0.9109], ["Al", 0.1274, 0.8344, 0.5272], ["Al", 0.3768, 0.3726, 0.8193], ["O", 0.8249, 0.3834, 0.4964], ["O", 0.4575, 0.5523, 0.2663], ["Sc", 0.7964, 0.0757, 0.3545], ["Sc", 0.5873, 0.8874, 0.4166], ["O", 0.9788, 0.2168, 0.9715], ["O", 0.4154, 0.8399, 0.8141], ["Al", 0.447, 0.7874, 0.1415], ["Al", 0.8226, 0.5425, 0.1853], ["O", 0.1815, 0.6193, 0.2939], ["O", 0.6137, 0.6538, 0.8731], ["O", 0.0638, 0.2648, 0.1858], ["O", 0.3536, 0.7872, 0.2765], ["O", 0.7093, 0.5182, 0.2918], ["Sc", 0.4335, 0.6568, 0.8522], ["O", 0.0896, 0.0862, 0.7914], ["Al", 0.7289, 0.6858, 0.7597], ["O", 0.2354, 0.2994, 0.8054], ["Sc", 0.693, 0.3444, 0.3739], ["O", 0.5916, 0.4556, 0.0158], ["O", 0.641, 0.0162, 0.2773], ["Sc", 0.0903, 0.3866, 0.7266], ["O", 0.4561, 0.918, 0.5508], ["O", 0.4346, 0.4454, 0.6939], ["O", 0.2434, 0.7672, 0.6108], ["Sc", 0.5445, 0.2728, 0.0372], ["O", 0.2673, 0.6149, 0.7914], ["Al", 0.4284, 0.3868, 0.279], ["O", 0.7868, 0.9127, 0.0904], ["O", 0.9514, 0.1441, 0.4447], ["Al", 0.6843, 0.7968, 0.1166], ["O", 0.177, 0.6816, 0.0118], ["Al", 0.6963, 0.1757, 0.6107], ["O", 0.8986, 0.4329, 0.7154], ["O", 0.422, 0.027, 0.351], ["O", 0.0306, 0.9519, 0.0078], ["O", 0.2196, 0.0186, 0.2012], ["O", 0.9625, 0.5657, 0.2462], ["Al", 0.0403, 0.691, 0.3029], ["Al", 0.9572, 0.3031, 0.4753], ["Al", 0.9846, 0.0695, 0.91], ["Al", 0.9402, 0.9251, 0.1364], ["O", 0.3459, 0.8957, 0.0604], ["Al", 0.935, 0.5709, 0.7827], ["O", 0.026, 0.8069, 0.1948], ["O", 0.2082, 0.1637, 0.4393], ["Sc", 0.859, 0.27, 0.1079], ["O", 0.8101, 0.2586, 0.2754], ["O", 0.5604, 0.8563, 0.044], ["O", 0.7613, 0.9117, 0.454], ["Sc", 0.9967, 0.0927, 0.6236], ["Al", 0.7076, 0.5575, 0.9741], ["O", 0.3598, 0.4834, 0.9309], ["O", 0.0175, 0.7482, 0.4474], ["Al", 0.3293, 0.6312, 0.3411], ["O", 0.56, 0.4545, 0.4751], ["O", 0.8906, 0.6804, 0.6791]]}, "structure_after_r2scan": {"lattice_angstrom": [[10.753, -0.01, -0.331], [-0.01, 10.921, -0.031], [-0.331, -0.031, 11.925]], "sites_fractional": [["O", 0.8284, 0.0981, 0.6826], ["Sc", 0.1047, 0.4293, 0.2458], ["Sc", 0.258, 0.3416, 0.4672], ["O", 0.691, 0.3481, 0.6643], ["O", 0.685, 0.1809, 0.482], ["O", 0.9269, 0.045, 0.2444], ["O", 0.0172, 0.9228, 0.5909], ["Al", 0.5466, 0.624, 0.5387], ["O", 0.0741, 0.3388, 0.392], ["O", 0.5956, 0.1137, 0.698], ["O", 0.3369, 0.092, 0.7137], ["O", 0.4596, 0.1287, 0.1296], ["O", 0.7063, 0.6143, 0.6239], ["O", 0.4586, 0.6846, 0.6479], ["O", 0.5918, 0.7189, 0.4295], ["Al", 0.4475, 0.9056, 0.9234], ["Sc", 0.1642, 0.8257, 0.0913], ["O", 0.7033, 0.1351, 0.0562], ["O", 0.2144, 0.1693, 0.9976], ["Sc", 0.0871, 0.1328, 0.3378], ["Al", 0.5921, 0.6316, 0.3062], ["Al", 0.3211, 0.0655, 0.0687], ["Al", 0.2356, 0.1376, 0.8398], ["Sc", 0.8651, 0.8171, 0.5815], ["Al", 0.4805, 0.1092, 0.8032], ["O", 0.422, 0.2804, 0.5599], ["Al", 0.5303, 0.3836, 0.6205], ["Al", 0.7925, 0.4708, 0.6179], ["Al", 0.2923, 0.9441, 0.3083], ["O", 0.072, 0.5132, 0.8589], ["O", 0.7447, 0.6263, 0.0734], ["O", 0.8054, 0.5549, 0.8441], ["O", 0.1379, 0.4138, 0.071], ["O", 0.5858, 0.9928, 0.8664], ["O", 0.2823, 0.3808, 0.305], ["Al", 0.1762, 0.5257, 0.9729], ["O", 0.4513, 0.6658, 0.043], ["O", 0.452, 0.3814, 0.1157], ["O", 0.7137, 0.857, 0.6922], ["Sc", 0.3811, 0.1028, 0.5481], ["O", 0.0489, 0.278, 0.6262], ["Al", 0.2807, 0.6188, 0.5913], ["O", 0.8178, 0.0013, 0.887], ["O", 0.2008, 0.4777, 0.5615], ["Al", 0.7158, 0.9999, 0.7594], ["O", 0.5949, 0.7578, 0.2154], ["O", 0.7675, 0.3728, 0.0986], ["O", 0.4921, 0.2499, 0.8808], ["Al", 0.4532, 0.5114, 0.0355], ["Al", 0.3871, 0.8337, 0.6537], ["Al", 0.0992, 0.2568, 0.0544], ["Al", 0.513, 0.1185, 0.2707], ["O", 0.3689, 0.6183, 0.4672], ["O", 0.5234, 0.276, 0.3122], ["O", 0.168, 0.9335, 0.3929], ["Al", 0.6994, 0.9905, 0.9918], ["O", 0.3678, 0.0502, 0.9123], ["Al", 0.1127, 0.8441, 0.4998], ["Al", 0.3881, 0.3674, 0.8348], ["O", 0.8373, 0.396, 0.4943], ["O", 0.4467, 0.559, 0.2692], ["Sc", 0.7985, 0.0771, 0.3765], ["Sc", 0.5853, 0.9092, 0.4311], ["O", 0.9606, 0.1924, 0.9943], ["O", 0.3916, 0.8244, 0.8036], ["Al", 0.4485, 0.7922, 0.1318], ["Al", 0.7956, 0.508, 0.1754], ["O", 0.1682, 0.6089, 0.2993], ["O", 0.6179, 0.6875, 0.8554], ["O", 0.0539, 0.2476, 0.1952], ["O", 0.3453, 0.7932, 0.2562], ["O", 0.694, 0.5129, 0.2863], ["Sc", 0.4209, 0.633, 0.8116], ["O", 0.0805, 0.0756, 0.811], ["Al", 0.7326, 0.7064, 0.7527], ["O", 0.2435, 0.2984, 0.7996], ["Sc", 0.6876, 0.3442, 0.3899], ["O", 0.5783, 0.4611, 0.9594], ["O", 0.6378, 0.0183, 0.2979], ["Sc", 0.1282, 0.4293, 0.709], ["O", 0.4615, 0.9283, 0.5615], ["O", 0.4641, 0.4532, 0.735], ["O", 0.2399, 0.7833, 0.5836], ["Sc", 0.5869, 0.2793, 0.0366], ["O", 0.2564, 0.5953, 0.736], ["Al", 0.4284, 0.393, 0.2566], ["O", 0.7934, 0.8898, 0.0894], ["O", 0.9602, 0.1422, 0.4647], ["Al", 0.6861, 0.7732, 0.0994], ["O", 0.1787, 0.6696, 0.0311], ["Al", 0.7083, 0.1923, 0.6255], ["O", 0.9458, 0.4969, 0.6713], ["O", 0.4215, 0.0286, 0.3637], ["O", 0.0297, 0.9453, 0.0273], ["O", 0.2292, 0.0196, 0.1895], ["O", 0.9425, 0.5476, 0.2393], ["Al", 0.0207, 0.6791, 0.3044], ["Al", 0.9714, 0.3058, 0.4938], ["Al", 0.9748, 0.0521, 0.9212], ["Al", 0.9411, 0.9247, 0.1495], ["O", 0.3436, 0.8901, 0.0484], ["Al", 0.9477, 0.588, 0.7924], ["O", 0.022, 0.7985, 0.2047], ["O", 0.2286, 0.159, 0.4608], ["Sc", 0.855, 0.2142, 0.1427], ["O", 0.7954, 0.2471, 0.2964], ["O", 0.571, 0.8718, 0.0329], ["O", 0.7653, 0.921, 0.4722], ["Sc", 0.0064, 0.098, 0.6447], ["Al", 0.6917, 0.5682, 0.936], ["O", 0.3337, 0.4866, 0.9284], ["O", 0.999, 0.7374, 0.4422], ["Al", 0.3233, 0.6432, 0.3282], ["O", 0.5688, 0.4682, 0.5007], ["O", 0.9022, 0.7317, 0.7404]]}, "run_times": ["r²SCAN and HSE06 on the channel in our DFT code, 2 runs (3 to 12 atoms): 17 to 235 s each on 16 vCPUs (AMD EPYC, Intel Xeon).", "melt and quench of the film with PET-MAD, 16 runs (172 atoms): 2,615 to 3,579 s each on 4 vCPUs (AMD EPYC).", "relaxation of the sheet on the film with PET-MAD and D3, 16 runs (208 atoms): 387 to 1,013 s each on 4 vCPUs (AMD EPYC, Intel Xeon).", "r²SCAN+rVV10 relaxation of the stack in our DFT code, 16 runs (208 atoms): 104 to 449 s each on 16 vCPUs (AMD EPYC, Intel Xeon).", "melt, quench and vibrations of the glass with PET-MAD, on its energy's gradient, 6 runs (115 atoms): 3,943 to 4,009 s each on 4 vCPUs (AMD EPYC).", "r²SCAN relaxation of the glass in our DFT code, 6 runs (115 atoms): 74 to 357 s each on 16 vCPUs (AMD EPYC, Intel Xeon).", "levels of the glass in our DFT code, once with HSE06 and twice with dielectric-dependent PBE0, 6 runs (115 atoms): 177 to 557 s each on 16 vCPUs (AMD EPYC, Intel Xeon)."]}